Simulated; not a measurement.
{"formula": "Co3CuN", "space_group": "Pm-3m", "property": "Bader charges", "method": {"name": "r²SCAN, with Bader's analysis of the density", "program": "our DFT code", "known_error": "In our tests on over 100 crystals, our DFT code's and VASP's mean charges of an element differed by 0.01 e in the median, and by about 0.3 e at most, in perchlorates, where our DFT code's match a calculation with all the electrons."}, "notes": ["A Bader charge is not an oxidation state: in a salt it's usually smaller, and in an alloy it also counts how the atoms share the space.", "Our own script averages the atoms' charges, and gives any maximum of the density on a bond between two like atoms of a non-metal or metalloid to those atoms.", "Electrons between the atoms, as in an electride, count as an atom's unless the density has a maximum there.", "The remaining notes are on the crystal's structure and ground state.", "r²SCAN can give a metal moments that are too large, or that the real one lacks, and can choose the wrong order.", "r²SCAN puts the magnetic metals Cr, Fe and Co too low in energy beside many of their compounds, so this crystal's energy above the hull may be too high."], "structure": {"cell": {"a": 3.722}, "sites": [["Co", "3c", 0, 0.5, 0.5], ["Cu", "1a", 0, 0, 0], ["N", "1b", 0.5, 0.5, 0.5]], "relaxed_in": "r²SCAN", "starting_structure": "a calculated one from the Materials Cloud three-dimensional crystals database, as copied in the data set Massive Atomic Diversity"}, "values": {"mean_charges_e": {"Co": 0.51, "Cu": -0.11, "N": -1.42}, "mean_basin_volumes_Å3": {"Co": 10.4, "Cu": 12.6, "N": 7.8}}, "ground_state": {"method": "r²SCAN", "program": "our DFT code", "energy_above_hull_meV_per_atom": 51, "magnetic_order": "ferromagnetic"}, "run_times": {"this_property": ["Our DFT code, r²SCAN single point with Bader charges (5 atoms, 13×13×13 k-mesh, spin-polarised): 25 s on 4 vCPUs (AMD EPYC)."]}}